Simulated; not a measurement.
{"formula": "Sn2Nb2O7", "space_group": "C2/m", "property": "Raman spectrum", "method": {"name": "harmonic modes at Γ, from force constants, Born charges and Raman tensors by perturbation theory in r²SCAN, with Placzek's formula for a powder's areas at 532 nm and 300 K, off resonance", "program": "The DFT code, with our own scripts for the modes, their symmetries and their areas", "known_error": "In our tests on 40 insulators, half of 110 measured Raman lines were met within 1.4%, and nine in ten within 7%; the line of largest area was the one that is measured strongest in 8 of 10 crystals (whose spectra we took from memory), and no efficiency was set against a measured one."}, "notes": ["Strongest means of largest area. Widths aren't calculated, and a narrow line may stand taller.", "Only a few kinds of bond are examined in naming a mode's motion, so it may also stretch others.", "Wavevectors q are in the reciprocal axes of the conventional cell.", "The values leave out spin–orbit coupling.", "The remaining notes are on the crystal's structure and ground state.", "The gap in r²SCAN is typically 20 to 30% too narrow, by our tests."], "caution": "Some of these results are doubtful; see the notes after them.", "values": {"lines_allowed_by_symmetry": 15, "strongest_line_cm-1": 763, "strongest_line_percent_of_area": 49, "strongest_line_efficiency_1e-9_per_cm_per_sr": 3000, "total_efficiency_1e-9_per_cm_per_sr": 6100, "lines": [{"frequency_cm-1": 14, "symmetry": "Bg", "area_percent_of_strongest": null, "kinetic_energy_and_motion": "Nb 44%, O 29%, Sn 28%"}, {"frequency_cm-1": 75, "symmetry": "Bg", "area_percent_of_strongest": 11, "kinetic_energy_and_motion": "Sn 95%"}, {"frequency_cm-1": 99, "symmetry": "Bg", "area_percent_of_strongest": 4, "kinetic_energy_and_motion": "Sn 65%, O 18%, Nb 17%"}, {"frequency_cm-1": 121, "symmetry": "Ag", "area_percent_of_strongest": 14, "kinetic_energy_and_motion": "O 83%, Nb 16%; turns Nb₂O₇ groups"}, {"frequency_cm-1": 164, "symmetry": "Bg", "area_percent_of_strongest": 20, "kinetic_energy_and_motion": "O 86%; bends Nb₂O₇ groups"}, {"frequency_cm-1": 173, "symmetry": "Ag", "area_percent_of_strongest": 10, "kinetic_energy_and_motion": "Sn 89%"}, {"frequency_cm-1": 221, "symmetry": "Ag", "area_percent_of_strongest": 1, "kinetic_energy_and_motion": "Nb 65%, O 31%; bends Nb₂O₇ groups"}, {"frequency_cm-1": 290, "symmetry": "Ag", "area_percent_of_strongest": 2, "kinetic_energy_and_motion": "O 59%, Nb 38%; bends Nb₂O₇ groups"}, {"frequency_cm-1": 360, "symmetry": "Ag", "area_percent_of_strongest": 4, "kinetic_energy_and_motion": "Nb 53%, O 44%; stretches Nb–O symmetrically"}, {"frequency_cm-1": 360, "symmetry": "Bg", "area_percent_of_strongest": "<1", "kinetic_energy_and_motion": "O 90%; turns Nb₂O₇ groups"}, {"frequency_cm-1": 431, "symmetry": "Bg", "area_percent_of_strongest": "<1", "kinetic_energy_and_motion": "O 99%; bends Nb₂O₇ groups"}, {"frequency_cm-1": 447, "symmetry": "Ag", "area_percent_of_strongest": 6, "kinetic_energy_and_motion": "O 99%; bends Nb₂O₇ groups"}, {"frequency_cm-1": 626, "symmetry": "Ag", "area_percent_of_strongest": 33, "kinetic_energy_and_motion": "O 87%; stretches Nb–O antisymmetrically"}, {"frequency_cm-1": 651, "symmetry": "Bg", "area_percent_of_strongest": "<1", "kinetic_energy_and_motion": "O 75%, Nb 24%; stretches Nb–O antisymmetrically"}, {"frequency_cm-1": 763, "symmetry": "Ag", "area_percent_of_strongest": 100, "kinetic_energy_and_motion": "O 95%; stretches Nb–O symmetrically"}], "optical_modes_by_where_symmetry_allows_them": {"Raman": "8Ag + 7Bg", "infrared": "6Au + 9Bu"}, "mean_electronic_permittivity": 5.75}, "structure": {"cell": {"a": 8.043, "b": 7.209, "c": 5.433, "beta": 93.94}, "sites": [["Sn", "4g", 0, 0.2641, 0], ["Nb", "4i", 0.2417, 0, 0.5007], ["O", "2c", 0, 0, 0.5], ["O", "4i", 0.3871, 0, 0.7972], ["O", "8j", 0.1977, 0.3111, 0.7021]], "relaxed_in": "r²SCAN", "starting_structure": "a calculated one from the Alexandria database"}, "ground_state": {"method": "r²SCAN", "program": "dft", "energy_above_hull_meV_per_atom": 100, "magnetic_order": "none"}, "notes_on_the_results": {"notes": ["Its lines under 50 cm⁻¹ aren't counted among the strongest, in the shares or in the efficiencies. They lie close to the laser's own line, and their areas go nearly as the inverse square of an unsure frequency. As calculated, and in percent of the strongest line above 50 cm⁻¹, the area is 584 at 14 cm⁻¹.", "In the vibration at 763 cm⁻¹, with the largest move of an atom taken as 0.1 Å, the first-order changes of length include −0.01 to +0.11 Å for Nb–O (1.84 to 1.94 Å long, and changing most at 1.84) and −0.08 to −0.06 Å for Sn–O (2.19 to 2.37 Å long, and changing most at 2.37).", "For the three strongest lines above 50 cm⁻¹, the sites with at least 15% of the kinetic energy are: O3 (68%) and O2 (27%) in the Ag line at 763 cm⁻¹; O2 (62%) and O3 (25%) in the Ag line at 626 cm⁻¹; O3 (86%) in the Bg line at 164 cm⁻¹. An element's sites are numbered in the structure's order.", "With a least direct gap of only 2.13 eV in r²SCAN, the Raman strengths are rough, and in our test a gap of 1.2 eV gave ZnO the wrong strongest line. They grow fast as a gap narrows, so any error in the gap shows in them, and a laser of 2.33 eV that is near the real gap, or above it, gives other strengths, by resonance.", "The lowest frequency is too near zero to tell whether the crystal would distort, since for such a vibration a real one under 20 cm⁻¹ can't be told from an imaginary one.", "Its harmonic spectrum, by frozen waves, has a mode of 37i cm⁻¹ at q = (1, 0, 1/2), so the crystal may distort at 0 K, and all of this is for the undistorted structure."]}, "run_times": {"this_property": ["r²SCAN DFPT Γ-point phonons, permittivity and Born charges with their ground state (11 atoms, 96 k-points, further k-points of its own for the field's response): 29 s on 16 vCPUs (AMD EPYC).", "r²SCAN DFPT Γ-point phonons with their ground state (11 atoms, 384 k-points): 48 s on 16 vCPUs (AMD EPYC).", "r²SCAN DFPT Raman tensors and χ⁽²⁾ with their ground state (11 atoms, 5×5×5 k-mesh, further k-points of its own for the field's response): 86 s on 16 vCPUs (AMD EPYC).", "Together these used 43 vCPU-minutes."]}}